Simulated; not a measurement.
{"formula": "Al6Ge5", "space_group": "R-3c", "property": "point defect", "of": {"defect": "Al vacancy"}, "method": {"name": "r²SCAN supercell at one k-point, searched from several starting structures in PBEsol, corrected for its size, and set against HSE06's band edges", "program": "VASP 6.6.1, with our DFT code for the band edges and the permittivity, and pydefect 0.10.1 for the correction", "known_error": "This sort of defect wasn't checked systematically, but donors' levels deeper than 0.1 eV were 0.4 eV from measured ones on average, and anion vacancies' 0.6 eV; formation energies were 0.5 eV off for Schottky and Frenkel pairs, nearly all in halides, and a like calculation of neutral oxygen vacancies was 0.8 eV off."}, "notes": ["Charges from +3 to −3 were calculated, in a supercell of 66 atoms whose images lie 11.5 Å apart. There, at one mean-value k-point, away from Γ, VASP relaxed 13 defect structures with PBEsol, and then, with r²SCAN, the best at each charge that the defect held. A relaxation stops, often at its first step in the second functional, once it is predicted to gain under 4 meV more in the first or 8 meV in the second, and that gain is counted. One that runs out of steps may have up to 50 meV left. The size correction (after Kumagai and Oba) uses a static permittivity of 32 to 49 by axis."], "caution": "Some of these results are doubtful; see the notes after them.", "structure": {"cell": {"a": 11.456, "c": 11.665}, "sites": [["Al", "36f", 0.0763, 0.2388, 0.4091], ["Ge", "12c", 0, 0, 0.1435], ["Ge", "18e", 0.3498, 0, 0.25]], "relaxed_in": "r²SCAN", "starting_structure": "a calculated one from the Materials Project"}, "values": {"host_band_gap_eV": 0.83, "stable_charges": null, "transition_levels": [{"charges": "0/-1", "above_valence_band_eV": 0.0, "below_conduction_band_eV": 0.82, "kind": "shallow acceptor"}, {"charges": "-1/-2", "above_valence_band_eV": null, "below_conduction_band_eV": null}, {"charges": "-2/-3", "above_valence_band_eV": null, "below_conduction_band_eV": null}], "formation_energy_with_fermi_level_at_valence_band_top_eV": {"0": 1.66, "-1": 1.66, "-2": 2.08, "-3": null}, "formation_energy_with_fermi_level_in_mid_gap_eV": null, "growth_for_these_energies": {"favours_the_defect": "most", "chemical_potentials_from_elements_at_0_K_eV": {"Al": 0.0}, "in_equilibrium_with": ["the phases into which the crystal would decompose, in its place", "elemental Ge"]}, "unpaired_electrons": {"-1": 0, "-2": 1, "-3": 0}, "capture_of_a_carrier": {"charge_before": -2, "captures": "hole", "zero_phonon_line_eV": 0.42, "relaxation_energy_eV": 0.2, "mean_phonon_energy_meV": 16, "huang_rhys_factor": 12.2, "classical_barrier_to_nonradiative_capture_eV": 0.06, "emission_peak_if_radiative_eV": null, "emission_width_at_300_K_eV": null}}, "ground_state": {"method": "r²SCAN", "program": "our DFT code", "energy_above_hull_meV_per_atom": 47, "magnetic_order": "none"}, "notes_on_the_results": {"notes": ["Aligned by the mean electrostatic potential, HSE06's valence-band top lies 0.13 eV below r²SCAN's, and its conduction-band bottom 0.03 eV above r²SCAN's, whose gap is 0.67 eV with the supercell's settings. Unless it is said below, a deep level stays put while those edges move, so its depth changes by that edge's shift.", "The level (0/−1) is shallow: no deeper state of its hole was found by a search that began in PBEsol, and a hydrogen-like model with a calculated band mass of 0.4 free-electron masses binds it by under 0.01 eV.", "At a charge of −1, its 4 nearest Ge (at first 2.50 to 2.63 Å away) move by up to 0.6 Å outwards and 0.2 Å inwards, and its nearest Al (at first 2.76 Å away) moves about 0.3 Å inwards. At a charge of −2, with one unpaired electron and 53% of the atoms' spin on one Ge, its 4 nearest Ge (at first 2.50 to 2.63 Å away) move by up to 0.2 Å outwards and 0.2 Å inwards, and its nearest Al (at first 2.76 Å away) moves about 0.3 Å inwards. At a charge of −3, its 4 nearest Ge (at first 2.50 to 2.63 Å away) move by up to 0.1 Å outwards and 0.2 Å inwards, and its nearest Al (at first 2.76 Å away) moves about 0.3 Å inwards.", "These energies put the crystal 47 meV per atom above its competing phases of other formulas, so it is taken as level with them, which narrows the chemical potentials' range or fixes them.", "At a charge of −2 the defect can capture a hole from the valence-band top, which frees 0.42 eV. The atoms then move, by 3.8 amu^½ Å in mass-weighted distance, and give 0.20 eV to phonons, so the emission peaks at 0.22 eV. Of that relaxation, 0.02 eV is the correction for the cell's size, mostly for the ions' polarisation beyond it. The motion and its forces are only those within the cell. By the forces that set off that motion, the phonons' mean energy is 16 meV, and so the Huang–Rhys factor is 12. That makes the band 0.13 eV wide at half its height in the cold, and 0.24 eV at 300 K. The two states' parabolas cross 0.06 eV up, which is the classical barrier to capture without light. Any error in HSE06's gap passes into these energies. Stiff modes rule the phonons' mean energy, so the Huang–Rhys factor is a lower bound. By these energies so much of what the capture frees goes to phonons that it would hardly give light, so its peak and width are only for information. In our tests in GaN, this method's emission peaks were 0.15 to 0.9 eV too low.", "A separate search, for the crystal's doping limits, found this defect lower, with a formation energy at the valence-band top of 2.21 eV at a charge of −3. So which charges are stable isn't settled, nor is any level or energy that this undercuts.", "These numbers aren't settled, and are only for information. The charges that came out stable are 0, −1, −2 and −3. With the Fermi level at the valence-band top, the formation energy came out at 2.66 eV at a charge of −3. Counted from the valence-band top, the runs put the level (−1/−2) at 0.42 eV and the level (−2/−3) at 0.57 eV. In mid-gap the formation energy came out at 1.25 eV.", "The remaining notes are on the crystal's structure and ground state.", "At its size, the gap in r²SCAN is typically 20 to 40% too narrow, by our tests, and can be under half the real one."]}, "run_times": {"this_property": ["Our DFT code, r²SCAN single point (22 atoms, 3×3×3 k-mesh): 7 s on 4 vCPUs (AMD EPYC).", "Our DFT code, HSE06 single point with band energies (22 atoms, 54 k-points, bands at 6 k-points): 5.0 min on 16 vCPUs (AMD EPYC).", "Our DFT code, r²SCAN single point with band energies (22 atoms, 54 k-points, bands at 4 k-points): 11 s on 4 vCPUs (AMD EPYC).", "Our DFT code, r²SCAN DFPT Γ-point phonons, permittivity and Born charges with their ground state (22 atoms, 54 k-points, 250-point k-mesh for the density and further k-points of its own for the field's response): 2.5 min on 16 vCPUs (AMD EPYC).", "pydefect, finite-size charge corrections, 16 runs: 2 to 3 s each on 4 vCPUs (AMD EPYC), summing to 36 s.", "Its runs, timed or not, include those on the perfect crystal, and any on an element, but not those behind its hull of competing phases."]}}